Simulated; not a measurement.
{"formula": "Fe2PdO5", "space_group": "C2/c", "property": "band gap", "method": {"name": "HSE06, without phonons or spin–orbit coupling", "program": "dft", "known_error": "In our tests on 44 magnetic insulators of 3d metals, HSE06 missed the measured gap, mostly an edge of absorption, by 0.7 eV on average, and was usually too wide."}, "notes": ["Whether the gap is direct is judged in the zone of the magnetic cell, which is twice as large as the crystal's primitive cell and folds its bands.", "The remaining notes are on the crystal's structure and ground state.", "r²SCAN+U can choose the wrong magnetic order, or give one to a crystal that really has none."], "values": {"band_gap_eV": 1.91, "gap_type": "indirect", "least_direct_gap_eV": 2.05, "sizes_of_the_largest_moments_within_atomic_spheres_μB": {"Fe": 3.88}}, "structure": {"cell": {"a": 10.196, "b": 5.107, "c": 6.991, "beta": 111.29}, "sites": [["Fe", "8f", 0.1363, 0.4888, 0.2291], ["Pd", "4a", 0, 0, 0], ["O", "4e", 0, 0.8035, 0.25], ["O", "8f", 0.0824, 0.3408, 0.4529], ["O", "8f", 0.1876, 0.1559, 0.151]], "relaxed_in": "r²SCAN+U (U = 2.5 eV on Fe)", "starting_structure": "a calculated one from the Open Quantum Materials Database"}, "ground_state": {"method": "r²SCAN+U", "program": "dft", "energy_above_hull_meV_per_atom": 4, "band_gap_eV": 0.9, "magnetic_order": "antiferromagnetic"}, "run_times": {"this_property": ["HSE06 single point with band energies (32 atoms, 24 k-points, bands at 6 k-points, spin-polarised): 2.6 min on 16 vCPUs (AMD EPYC)."]}}